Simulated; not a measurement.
{"formula": "BaScBS4", "space_group": "P2_1/m", "property": "band gap under pressure", "method": {"name": "r²SCAN, from cells of slightly less and more volume with the shape and atoms relaxed, at 0 K", "program": "dft", "known_error": "In our tests of r²SCAN on nine mostly stiff crystals without moments, the gap's dE/d ln V was on average 1.0 eV from the measured one and its dE/dP 7 meV per GPa, though a soft crystal's error per GPa can be many times that."}, "notes": ["The remaining notes are on the crystal's structure and ground state.", "The gap in r²SCAN is typically 20 to 30% too narrow, by our tests."], "caution": "Some of these results are doubtful; see the notes after them.", "structure": {"cell": {"a": 5.956, "b": 6.379, "c": 8.199, "beta": 108.58}, "sites": [["Ba", "2e", 0.231, 0.25, 0.4304], ["Sc", "2e", 0.2708, 0.25, 0.9481], ["B", "2e", 0.7139, 0.25, 0.8279], ["S", "2e", 0.8978, 0.25, 0.6677], ["S", "2e", 0.9214, 0.25, 0.0593], ["S", "4f", 0.4953, 0.5096, 0.2091]], "relaxed_in": "r²SCAN", "starting_structure": "a calculated one from the Alexandria database"}, "values": {"gap_slope_with_pressure_meV_per_GPa": -3.3, "gap_slope_with_log_volume_eV": 0.17, "least_direct_gap_slope_with_log_volume_eV": -0.66, "hydrostatic_bulk_modulus_GPa": 50.6}, "ground_state": {"method": "r²SCAN", "program": "dft", "energy_above_hull_meV_per_atom": 73, "band_gap_eV": 1.75, "magnetic_order": "none"}, "notes_on_the_results": {"notes": ["With 2% less and more volume (steps of 0.02 in ln V), and the shape and atoms relaxed, the pressure changes by +1.06 and −0.96 GPa, which is a bulk modulus of 50.6 GPa. Each 1% of volume changes a by 0.37%, b by 0.38% and c by 0.16%, and the angles too.", "The r²SCAN gap changes by −4 meV when squeezed and by +3 meV when stretched, so dE/d ln V is 0.17 eV and dE/dP is −3.3 meV per GPa.", "The least direct gap changes by +12 meV when squeezed and by −14 meV when stretched, so its dE/d ln V is −0.66 eV and its dE/dP is 13.1 meV per GPa.", "In this method a strain lowers the structure's energy, so it is mechanically unstable, and these results are for it with its symmetry kept.", "A slope of under 1 eV in the volume is within the method's error, so even its sign is unsure."]}, "run_times": {"this_property": ["r²SCAN relaxation in a fixed cell, 7 runs (14 atoms, 150 k-points): from 12 s (3 steps) to 26 s (5 steps) on 16 vCPUs (Intel Xeon), summing to 2.2 min.", "r²SCAN single point with band energies, 3 runs (14 atoms, 30 k-points, bands at 62 k-points): 7 to 13 s each on 16 vCPUs (Intel Xeon), summing to 29 s.", "Together these used 43 vCPU-minutes."]}}